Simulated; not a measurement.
{"formula": "CuPdSe3", "space_group": "P2_1/m", "property": "orbital make-up of the electronic states", "method": {"name": "r²SCAN, with Löwdin's projections of the states", "program": "our DFT code", "known_error": "In our tests on 61 crystals, our DFT code and VASP agreed within 0.05 eV on a centre and 1 point on a share nine times in ten, but another choice of orbitals often changes a share by 10 to 60% of itself, and typically moves a centre by 0.1 eV, or by 0.3 for an early metal's d and 0.7 for a metal's p."}, "notes": ["Our DFT code projects the states on free atoms' orbitals, made orthogonal by Löwdin's method, and our own script averages over energy, so counts and shares are approximate.", "A shell's centre is the mean energy of the middle 80% of its filled states, over all its element's atoms, and its marks are the means around their 10% and 90% points. Its count includes its share of the bonds, so a formally empty shell has one too.", "Energies are from the Fermi level, and states are counted down to −12 eV, or −17 for Se 4p. A shell may have gaps between its marks, so its centre is a mean and needn't be a level. Weight in a distant band can pull a mark far out, and the centre too.", "Densities of states are of both spins, and are converged to about 5%, except beside narrow peaks and in dips. Those at the Fermi level are averaged over about 0.1 eV, so beside a steep edge they take in its tail.", "The rest of the states lies in shells that aren't named, such as most elements' outer s, or in no orbital, as between the atoms. Most metals' empty p shells aren't projected on, so their neighbours' counts and shares take in part of that weight.", "These states are calculated without spin–orbit coupling, which would split Se 4p."], "values": {"filled_shells": {"Cu 3d": {"electrons_per_atom": 9.6, "centre_eV": -2.69, "lower_mark_eV": -4.1, "upper_mark_eV": -1.3}, "Pd 4d": {"electrons_per_atom": 8.8, "centre_eV": -3.61, "lower_mark_eV": -5.5, "upper_mark_eV": -1.8}, "Se 4p": {"electrons_per_atom": 4.4, "centre_eV": -3.54, "lower_mark_eV": -5.9, "upper_mark_eV": -0.8}}, "states_at_the_fermi_level_per_eV_per_atom": 0.38, "mean_states_per_eV_per_atom_in_ranges_from_the_fermi_level": {"−1.5 to 0 eV": 0.64, "−0.3 to 0 eV": 0.45, "0 to 0.3 eV": 0.33, "0 to 1.5 eV": 0.47}, "shares_at_the_fermi_level_percent": {"Se 4p": 64, "Cu 3d": 16, "Pd 4d": 13, "the rest": 7}, "states_at_the_fermi_level_per_eV_per_atom_of_its_element": {"Cu 3d": 0.3, "Pd 4d": 0.24, "Se 4p": 0.41}}, "structure": {"cell": {"a": 4.98, "b": 3.802, "c": 11.266, "beta": 103.66}, "sites": [["Cu", "2e", 0.2215, 0.25, 0.091], ["Pd", "2e", 0.1221, 0.25, 0.6534], ["Se", "2e", 0.0459, 0.25, 0.8772], ["Se", "2e", 0.2065, 0.25, 0.4295], ["Se", "2e", 0.5538, 0.25, 0.278]], "relaxed_in": "r²SCAN", "starting_structure": "a calculated one from the Alexandria database"}, "ground_state": {"method": "r²SCAN", "program": "our DFT code", "energy_above_hull_meV_per_atom": 88, "magnetic_order": "none"}, "notes_on_the_results": {"notes": ["Within 1.5 eV of the Fermi level the density of states, per eV and atom and averaged over about 0.1 eV, is highest (0.88) at −1.15 eV. Within 1.5 eV of the Fermi level it is lowest (0.32) at +0.20 eV."]}, "run_times": {"this_property": ["Our DFT code, r²SCAN single point with density of states (10 atoms, 252 k-points, 1,428-point k-mesh for the density of states): 70 s on 16 vCPUs (Intel Xeon)."]}}